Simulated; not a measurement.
{"formula": "C14H12ClNO2S", "space_group": "P-1", "property": "spin–orbit splittings at the band edges", "method": {"name": "r²SCAN with spin–orbit coupling", "program": "dft", "known_error": "In our tests on 11 semiconductors with no atom heavier than tellurium, r²SCAN's split-off energies were typically 5% under the measured ones (in Carrier and Wei, arXiv:cond-mat/0403409), while its gaps are usually too narrow, and its spin splittings have had only one test against measurement (Sakano et al., arXiv:1205.3005)."}, "notes": ["The bands, and so the gap, were made self-consistent with spin–orbit coupling, with no atom moved.", "The crystal has an inversion, which with time reversal keeps every level twofold, so no band's spins are split.", "Coordinates of k are in the reciprocal axes of the conventional cell.", "The remaining notes are on the crystal's structure and ground state.", "In a crystal of molecules, the gap in r²SCAN+rVV10 was typically 35 to 45% narrower than by G₀W₀ in our tests."], "structure": {"cell": {"a": 7.429, "b": 7.748, "c": 11.684, "alpha": 82.71, "beta": 74.93, "gamma": 78.23}, "sites": [["C", "2i", 0.0714, 0.2535, 0.0156], ["C", "2i", 0.1122, 0.3334, 0.1038], ["C", "2i", 0.2202, 0.1807, 0.9263], ["C", "2i", 0.191, 0.769, 0.3757], ["C", "2i", 0.1945, 0.9411, 0.326], ["C", "2i", 0.2146, 0.5681, 0.779], ["C", "2i", 0.2305, 0.7199, 0.4873], ["C", "2i", 0.2387, 0.0653, 0.3856], ["C", "2i", 0.276, 0.8436, 0.5469], ["C", "2i", 0.2791, 0.0153, 0.4957], ["C", "2i", 0.3015, 0.3415, 0.1003], ["C", "2i", 0.3275, 0.4788, 0.6676], ["C", "2i", 0.4072, 0.184, 0.9226], ["C", "2i", 0.4471, 0.2651, 0.0102], ["H", "2i", 0.0268, 0.4489, 0.2621], ["H", "2i", 0.0732, 0.7513, 0.9826], ["H", "2i", 0.159, 0.6725, 0.3279], ["H", "2i", 0.162, 0.9785, 0.2399], ["H", "2i", 0.2426, 0.1996, 0.3467], ["H", "2i", 0.3091, 0.8101, 0.6328], ["H", "2i", 0.3144, 0.1103, 0.5431], ["H", "2i", 0.3597, 0.3367, 0.6915], ["H", "2i", 0.4621, 0.5261, 0.6378], ["H", "2i", 0.469, 0.4178, 0.1773], ["H", "2i", 0.4078, 0.7292, 0.9914], ["H", "2i", 0.5202, 0.1245, 0.8524], ["O", "2i", 0.3304, 0.4254, 0.1866], ["O", "2i", 0.2998, 0.6121, 0.8454], ["N", "2i", 0.0249, 0.592, 0.8001], ["S", "2i", 0.2169, 0.4993, 0.5453], ["Cl", "2i", 0.168, 0.085, 0.814]], "relaxed_in": "r²SCAN+rVV10", "starting_structure": "a measured one from the Crystallography Open Database"}, "values": {"r²SCAN_gap_without_the_coupling_eV": 3.19, "r²SCAN_gap_with_the_coupling_eV": 3.19, "valence_top_at": "zone-boundary point k = (0, 0, 0.5)", "conduction_bottom_at": "zone-boundary point k = (0.5, 0.5, 0.5)", "valence_spin_splitting_meV": 0, "valence_spin_splitting_coefficient_α_eV_Å": 0, "conduction_spin_splitting_meV": 0, "conduction_spin_splitting_coefficient_α_eV_Å": 0}, "ground_state": {"method": "r²SCAN+rVV10", "program": "dft", "energy_above_hull_meV_per_atom": 222, "magnetic_order": "none"}, "notes_on_the_results": {"notes": ["Without the coupling, the valence edge at the zone-boundary point k = (0, 0, 0.5) has three levels within 169 meV. With it, the second pair of levels there lies 136 meV lower than the first, and the third 169 meV lower. The closest fit to one threefold level has a split-off energy of under 1 meV. That doesn't count as a value, since unrelated levels can fit so small an energy by chance.", "Without the coupling, the conduction edge isn't a threefold level that lies clear of the other bands, so it gets no split-off energy.", "The remaining notes are on the crystal's structure and ground state.", "Its volume ends 7% smaller than in the measured structure from which it began. The calculation leaves out thermal and zero-point expansion."]}, "run_times": {"this_property": ["r²SCAN single point, 2 runs (62 atoms): 8 s (18 k-points) and 38 s (75 k-points) on 16 vCPUs (Intel Xeon).", "r²SCAN single point with band energies, 3 runs (62 atoms, 18 k-points): from 11 s (bands at 15 k-points) to 40 s (bands at 51 k-points) on 16 vCPUs (Intel Xeon), summing to 91 s.", "r²SCAN+SOC single point with band energies (62 atoms, 18 k-points, with a search for the band edges over many further k-points): 49 s on 16 vCPUs (Intel Xeon).", "Together these used 50 vCPU-minutes."]}}